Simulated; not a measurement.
{"formula": "TlPaTeO6", "space_group": "P-31c", "property": "band gap", "method": {"name": "HSE06, without phonons or spin–orbit coupling, but for the values that name the coupling", "program": "dft", "known_error": "In our three tests on gaps that end in an empty f level, HSE06 without spin–orbit coupling lay 0 to 1.1 eV above the measured optical gap."}, "notes": ["The change that spin–orbit coupling makes to the gap is from HSE06 made self-consistent with it.", "Coordinates of k are in the reciprocal axes of the conventional cell.", "The remaining notes are on the crystal's structure and ground state.", "Few compounds of Pa have been made, so a missing competing phase is likelier than usual."], "values": {"band_gap_eV": 3.41, "gap_type": "direct", "valence_top_at": "Γ", "conduction_bottom_at": "Γ", "least_direct_gap_eV": 3.41, "band_gap_with_spin_orbit_eV": 3.4, "least_direct_gap_with_spin_orbit_eV": 3.4}, "structure": {"cell": {"a": 5.657, "c": 11.879}, "sites": [["Tl", "2b", 0, 0, 0], ["Pa", "2c", "1/3", "2/3", 0.25], ["Te", "2d", "2/3", "1/3", 0.25], ["O", "12i", 0.0345, 0.4009, 0.6588]], "relaxed_in": "r²SCAN", "starting_structure": "a calculated one from the Alexandria database"}, "ground_state": {"method": "r²SCAN", "program": "dft", "energy_above_hull_meV_per_atom": 110, "band_gap_eV": 2.6, "band_gap_with_spin_orbit_eV": 2.56, "magnetic_order": "none"}, "notes_on_the_results": {"notes": ["The valence bands are as high at a point near k = (0.34, 0.33, 0.4), to within 0.01 eV."]}, "run_times": {"this_property": ["HSE06 single point with band energies, 2 runs (18 atoms, bands at 1 k-point): 37 s (12 k-points) and 57 s (32 k-points) on 16 vCPUs (Intel Xeon).", "HSE06+SOC single point with band energies (18 atoms, 12 k-points, bands at 1 k-point): 4.8 min on 16 vCPUs (Intel Xeon).", "Together these used 1.7 vCPU-hours."]}}